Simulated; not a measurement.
{"formula": "Zr6AgBi2", "space_group": "P-62m", "property": "optical response and colour of a metal", "method": {"name": "r²SCAN", "program": "dft", "known_error": "In our tests on 21 metals, its reflectance near 633 nm missed the measured one by 4 percentage points in the median, but by 19 to 28 in copper, TiN and AuAl₂, and in an earlier test by 38 in VN."}, "notes": ["The spectrum is that of independent particles, without local fields or spin–orbit coupling. The free electrons' damping isn't calculated, but taken as 0.1 eV. The transitions between bands are smeared by 0.1 eV, and their lifetimes, which would smooth peaks and dips, are left out.", "A reflectance is a flat surface's at normal incidence, and the colour is that of its mirror reflection in daylight. They and ε are means over polarisations. The film is free-standing and has that mean ε, and the sunlight is AM1.5G. The sphere is far smaller than the wavelength, and a value for a range is a mean over photon energy.", "The lowest plasmon is taken as the first energy at which ε₁ rises through zero with an ε₂ under 2, or under 5 if that zero is sharp. The strongest peak of energy loss can lie far higher. Over 8 eV ε₁ often grazes zero, so the plasmon can be many eV wide, and another zero could have counted. Its energy hasn't been tested against measurement."], "structure": {"cell": {"a": 7.911, "c": 3.843}, "sites": [["Zr", "3f", 0.4019, 0, 0], ["Zr", "3g", 0.7507, 0, 0.5], ["Ag", "1a", 0, 0, 0], ["Bi", "2d", "1/3", "2/3", 0.5]], "relaxed_in": "r²SCAN", "starting_structure": "a calculated one from the Alexandria database"}, "values": {"unscreened_plasma_energy_of_free_electrons_eV": 2.83, "least_unscreened_plasma_energy_over_polarisations_eV": 1.59, "polarisation_of_plasmon_and_onset": "along c", "lowest_plasmon_eV": 15.75, "interband_onset_eV": null, "reflectance_percent": {"450 nm": 46, "550 nm": 52, "633 nm": 54, "650 nm": 53}, "permittivity_at_633_nm": {"ε1": 2.8, "ε2": 22}, "interband_ε2": {"0.5 eV": 31, "0.75 eV": 30, "1 eV": 32, "1.25 eV": 32, "1.5 eV": 28, "2 eV": 22, "3 eV": 12, "5 eV": 8.9}, "colour_CIELAB": {"L*": 77, "a*": 0, "b*": 5, "C*": 5}, "sunlight_absorbed_by_an_opaque_piece_percent": 46, "daylight_through_a_10_nm_film_percent": 24, "width_of_hyperbolic_range_eV": 0.0, "absorption_of_a_small_sphere_in_water_um2_per_um3": {"400 to 700 nm": 16, "700 to 1350 nm": 4.7}, "mean_interband_ε2_from_800_to_2500_nm": 31}, "ground_state": {"method": "r²SCAN", "program": "dft", "energy_above_hull_meV_per_atom": 23, "magnetic_order": "none"}, "notes_on_the_results": {"notes": ["The free electrons' plasma energy is 2.83 eV (1.6 across c and 4.4 along c). The plasmon is given for light polarised along c, where the crystal conducts best. That polarisation's ε₁ first rises through zero at 0.86 eV, but with an ε₂ of 25 that is too damped to count as a plasmon. The lowest zero that is sharp, or has little loss, is the plasmon at 15.75 eV.", "Up to 8 eV, the mean ε₂ of the transitions between bands has local peaks of 15 at 3.9 eV and 9.4 at 6.6 eV. For light polarised along c, the ε₂ of the transitions between bands is already over 1 at 0.3 eV, the lowest energy that is looked at, so no onset is given. A clear window, in which it stays under 1 just above the plasmon, is looked for only where the plasmon lies under 5 eV.", "At 633 nm, by axis, ε is 4.8 + 24i across c and −1.1 + 19i along c.", "The absorption of a small sphere of it in water has no strong, clear peak between 0.5 and 5 eV, but rises to 57 μm² per μm³ by 5 eV. The sphere's plasmon needs ε₁ near −3.5 and a small ε₂.", "From 0.3 eV, the lowest energy that is looked at, to 0.85 eV, ε₁ is negative for one polarisation and positive for another, and that is the widest of several such stretches. But to count as hyperbolic it has to be larger in size than ε₂ in both, and no such range is 0.05 eV wide. Within that stretch it comes nearest at 0.56 eV, where ε is 22 + 38i across c and −33 + 34i along c."]}, "run_times": {"this_property": ["r²SCAN single point with independent-particle optics (9 atoms, 396 k-points, 151 bands, k·p interpolation between the k-points): 99 s on 4 vCPUs (AMD EPYC)."]}}